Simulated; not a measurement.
{"formula": "RbIF6", "space_group": "R-3", "property": "effective masses", "method": {"name": "r²SCAN without spin–orbit coupling or phonons, as the bare bands' conductivity masses, averaged over each edge's carriers at 300 K", "program": "The DFT code and BoltzTraP2 26.3.1"}, "notes": ["A carrier's mass is the harmonic mean over directions.", "The distance to the next band is the least at one k-point, among the states within 0.1 eV of the edge.", "Spin–orbit coupling on its heavy atoms can change the masses markedly.", "Coordinates of k are in the reciprocal axes of the conventional cell.", "The remaining notes are on the crystal's structure and ground state.", "The gap of a halide in r²SCAN is typically 25 to 35% too narrow, by our tests.", "With spin–orbit coupling a gap in r²SCAN is usually too narrow, so it needn't be nearer the real one than the gap without."], "caution": "Some of these results are doubtful; see the notes after them.", "structure": {"cell": {"a": 7.73, "c": 7.822}, "sites": [["Rb", "3a", 0, 0, 0], ["I", "3b", 0, 0, 0.5], ["F", "18f", 0.0567, 0.2288, 0.6538]], "relaxed_in": "r²SCAN", "starting_structure": "a calculated one, made by putting other elements into a structure from the Materials Project or the Crystallography Open Database and relaxing it with the learned potential PET-OMat"}, "values": {"electron_mass_mₑ": 3.8, "electron_masses_by_direction_mₑ": {"in the ab plane": 3.8, "along c": 3.7}, "electron_density_of_states_mass_mₑ": 8.0, "effective_density_of_conduction_states_at_300_K_per_cm3": 5.7e+20, "conduction_bottom_at": "zone-boundary point k = (0.5, 0, 0.5)", "distance_to_the_next_conduction_band_eV": 0.1, "hole_mass_mₑ": 12, "hole_masses_by_direction_mₑ": {"in the ab plane": 16, "along c": 7.3}, "hole_density_of_states_mass_mₑ": 15, "effective_density_of_valence_states_at_300_K_per_cm3": 1.5e+21, "valence_top_at": "near k = (0, 0, 0.9)", "distance_to_the_next_valence_band_eV": 2.35}, "ground_state": {"method": "r²SCAN", "program": "dft", "energy_above_hull_meV_per_atom": 9, "magnetic_order": "none"}, "notes_on_the_results": {"on_the_method": {"known_error": "We have no test on bands as narrow as its electrons' and holes', whose masses depend strongly on the functional, and whose real carriers often hop as small polarons."}}, "run_times": {"this_property": ["r²SCAN single point with band energies, 2 runs (8 atoms, 81 k-points): 7 s (bands at 78 k-points) and 8 s (bands at 66 k-points) on 4 vCPUs.", "r²SCAN single point with band energies, 3 runs (8 atoms, 81 k-points): from 7 s (bands at 299 k-points) to 10 s (bands at 320 k-points) on 16 vCPUs (AMD EPYC), summing to 25 s.", "BoltzTraP2, band interpolation and Boltzmann transport (8 atoms, 3 bands, 403 irreducible k-points): 7 s on 4 vCPUs (Intel Xeon).", "Together these used 8.1 vCPU-minutes."]}}